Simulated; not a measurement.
{"formula": "NaGaS2", "space_group": "I-42d", "property": "electric field gradients and quadrupole couplings", "method": {"name": "r²SCAN", "program": "dft", "known_error": "In our tests on 74 crystals, 83 quadrupole couplings of various elements lay typically 10% from the measured ones, and within 25% four times in five, though small ones can be far off."}, "notes": ["The gradients are for atoms at rest. Vzz is the tensor's principal value of largest size. A coupling is the size of eQVzz/h, for the isotope's tabulated quadrupole moment Q (Stone, IAEA, INDC(NDS)-0833, 2021).", "The remaining notes are on the crystal's structure and ground state.", "The gap in r²SCAN is typically 20 to 30% too narrow, by our tests."], "caution": "Some of these results are doubtful; see the notes after them.", "structure": {"cell": {"a": 6.329, "c": 9.085}, "sites": [["Na", "4a", 0, 0, 0], ["Ga", "4b", 0, 0, 0.5], ["S", "8d", 0.3129, 0.25, 0.125]], "relaxed_in": "r²SCAN", "starting_structure": "a calculated one, made by putting other elements into a structure from the Materials Project or the Crystallography Open Database and relaxing it with the learned potential PET-OMat"}, "values": {"sites": {"Na": {"Vzz_1e21_V_per_m2": 1.15, "asymmetry": 0.0, "isotope": "23Na", "quadrupole_coupling_size_MHz": 2.89, "highest_NQR_line_MHz": 1.45}, "Ga": {"Vzz_1e21_V_per_m2": 3.16, "asymmetry": 0.0, "Vzz_axis": "along c", "isotope": "69Ga", "quadrupole_coupling_size_MHz": 13.1, "highest_NQR_line_MHz": 6.53}, "S": {"Vzz_1e21_V_per_m2": 9.84, "asymmetry": 0.93, "isotope": "33S", "quadrupole_coupling_size_MHz": 16.5, "highest_NQR_line_MHz": 9.37}}}, "ground_state": {"method": "r²SCAN", "program": "dft", "energy_above_hull_meV_per_atom": 0, "magnetic_order": "none"}, "notes_on_the_results": {"notes": ["By Löwdin's projections, Ga's p orbital along the axis of Vzz holds 0.55 electrons, and the two across it 0.58 each on average. These counts move charge from anions to cations, so they compare only between sites with like neighbours, and to about 0.03 electron. In our tests an imbalance of under 0.2 electron followed the gradient poorly.", "Where the asymmetry is near 1, Vzz's sign and axis say little."]}, "run_times": {"this_property": ["r²SCAN single point with electric field gradients (8 atoms, 200 k-points): 13 s on 4 vCPUs (Intel Xeon).", "r²SCAN single point (8 atoms, 200 k-points): 16 s on 4 vCPUs (Intel Xeon).", "Together these used 1.9 vCPU-minutes."]}}